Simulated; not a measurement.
{"formula": "C10H11ClN2OS", "space_group": "P-1", "property": "Bader charges", "method": {"name": "r²SCAN+rVV10, with Bader's analysis of the density", "program": "our DFT code", "known_error": "In our tests on over 100 crystals, our DFT code's and VASP's mean charges of an element differed by 0.01 e in the median, and by about 0.3 e at most, in perchlorates, where our DFT code's match a calculation with all the electrons."}, "notes": ["Sites are numbered by element in the order of the structure's list, and are given only where an element's atoms differ by 0.05 e or more.", "A Bader charge is not an oxidation state: in a salt it's usually smaller, and in an alloy it also counts how the atoms share the space.", "Our own script averages the atoms' charges, and gives any maximum of the density on a bond between two like atoms of a non-metal or metalloid to those atoms.", "The remaining notes are on the crystal's structure and ground state.", "In a crystal of molecules, the gap in r²SCAN+rVV10 was typically 35 to 45% narrower than by G₀W₀ in our tests."], "structure": {"cell": {"a": 5.744, "b": 10.104, "c": 10.34, "alpha": 111.51, "beta": 101.25, "gamma": 97.17}, "sites": [["C", "2i", 0.0296, 0.4804, 0.1925], ["C", "2i", 0.0561, 0.7775, 0.9545], ["C", "2i", 0.1145, 0.6584, 0.8561], ["C", "2i", 0.1159, 0.0689, 0.7566], ["C", "2i", 0.1496, 0.244, 0.9977], ["C", "2i", 0.2357, 0.5005, 0.1447], ["C", "2i", 0.2964, 0.3819, 0.0471], ["C", "2i", 0.336, 0.2742, 0.3618], ["C", "2i", 0.3906, 0.8954, 0.7113], ["C", "2i", 0.4538, 0.7852, 0.586], ["H", "2i", 0.0195, 0.4262, 0.7337], ["H", "2i", 0.1684, 0.8859, 0.995], ["H", "2i", 0.1427, 0.9316, 0.5618], ["H", "2i", 0.1814, 0.1874, 0.2903], ["H", "2i", 0.2742, 0.6742, 0.818], ["H", "2i", 0.3467, 0.6091, 0.1825], ["H", "2i", 0.2928, 0.6979, 0.5218], ["H", "2i", 0.3552, 0.0811, 0.9335], ["H", "2i", 0.3842, 0.3439, 0.3079], ["H", "2i", 0.456, 0.3946, 0.0081], ["H", "2i", 0.4992, 0.161, 0.4829], ["O", "2i", 0.4885, 0.9227, 0.8374], ["N", "2i", 0.2164, 0.1237, 0.898], ["N", "2i", 0.2107, 0.9607, 0.6704], ["S", "2i", 0.1164, 0.8765, 0.321], ["Cl", "2i", 0.2335, 0.3843, 0.5113]], "relaxed_in": "r²SCAN+rVV10", "starting_structure": "a measured one from the Crystallography Open Database"}, "values": {"mean_charges_e": {"C": 0.26, "H": 0.15, "O": -1.23, "N": -1.33, "S": -0.02, "Cl": -0.31}, "charges_of_unlike_sites_e": {"C1": -0.03, "C2": -0.02, "C3": -0.04, "C4": 0.76, "C5": 0.35, "C6": -0.03, "C7": -0.03, "C8": 0.12, "C9": 1.49, "C10": 0.0, "H1": 0.07, "H2": 0.08, "H3": 0.48, "H4": 0.07, "H5": 0.05, "H6": 0.06, "H7": 0.08, "H8": 0.51, "H9": 0.09, "H10": 0.06, "H11": 0.07}, "mean_basin_volumes_Å3": {"C": 9.5, "H": 5.6, "O": 16.2, "N": 13.7, "S": 31.6, "Cl": 30.8}}, "ground_state": {"method": "r²SCAN+rVV10", "program": "our DFT code", "energy_above_hull_meV_per_atom": 215, "magnetic_order": "none"}, "notes_on_the_results": {"notes": ["The remaining notes are on the crystal's structure and ground state.", "Its volume ends 7% smaller than in the measured structure from which it began. The calculation leaves out thermal and zero-point expansion."]}, "run_times": {"this_property": ["Our DFT code, r²SCAN+rVV10 single point with Bader charges (52 atoms, 96 k-points): 25 s on 16 vCPUs (AMD EPYC)."]}}